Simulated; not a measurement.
{"formula": "Mg2NiRh", "space_group": "P4/mmm", "property": "Bader charges", "method": {"name": "r²SCAN, with Bader's analysis of the density", "program": "our DFT code", "known_error": "In our tests on over 100 crystals, our DFT code's and VASP's mean charges of an element differed by 0.01 e in the median, and by about 0.3 e at most, in perchlorates, where our DFT code's match a calculation with all the electrons."}, "notes": ["A Bader charge is not an oxidation state: in a salt it's usually smaller, and in an alloy it also counts how the atoms share the space.", "Our own script averages the atoms' charges, and gives any maximum of the density on a bond between two like atoms of a non-metal or metalloid to those atoms.", "Electrons between the atoms, as in an electride, count as an atom's unless the density has a maximum there."], "caution": "The crystal's structure or ground state is in some doubt; see the notes after the results.", "values": {"mean_charges_e": {"Mg": 1.57, "Ni": -1.37, "Rh": -1.77}, "mean_basin_volumes_Å3": {"Mg": 5.2, "Ni": 21.6, "Rh": 24.9}}, "structure": {"cell": {"a": 3.077, "c": 6.018}, "sites": [["Mg", "2g", 0, 0, 0.2489], ["Ni", "1c", 0.5, 0.5, 0], ["Rh", "1d", 0.5, 0.5, 0.5]], "relaxed_in": "r²SCAN", "starting_structure": "a calculated one from the Alexandria database"}, "ground_state": {"method": "r²SCAN", "program": "our DFT code", "energy_above_hull_meV_per_atom": 41, "magnetic_order": "none"}, "notes_on_the_results": {"notes": ["The remaining notes are on the crystal's structure and ground state.", "Another structure of this formula, one from the Materials Project in space group Fm-3m, lies 20 meV per atom below the crystal."]}, "run_times": {"this_property": ["Our DFT code, r²SCAN single point with Bader charges (4 atoms, 3,600 k-points): 33 s on 4 vCPUs (Intel Xeon)."]}}